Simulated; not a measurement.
{"formula": "LiNd4AgO8", "space_group": "Cmmm", "property": "electric field gradients and quadrupole couplings", "method": {"name": "r²SCAN", "program": "our DFT code", "known_error": "In our tests on 74 crystals, 83 quadrupole couplings of various elements lay typically 10% from the measured ones, and within 25% four times in five, though small ones can be far off."}, "notes": ["The gradients are for atoms at rest. Vzz is the tensor's principal value of largest size. A coupling is the size of eQVzz/h, for the isotope's tabulated quadrupole moment Q (Stone, IAEA, INDC(NDS)-0833, 2021). A site's number counts its element's sites in the structure's order.", "Any hyperfine field from the 4f moments of Nd is left out.", "The remaining notes are on the crystal's structure and ground state.", "Nd is calculated as trivalent, with its 4f electrons held in the core, so their moment and levels are left out. Its PAW file is pslibrary's, regenerated with an added f projector that was set by agreement with VASP.", "In our tests on oxides and fluorides of Cu or Ag that is beyond divalent, the gap in r²SCAN was typically 45 to 65% narrower than HSE06's, which may itself be too wide."], "values": {"sites": {"Li": {"Vzz_1e21_V_per_m2": 0.39, "asymmetry": 0.0, "Vzz_axis": "along b", "isotope": "7Li", "quadrupole_coupling_size_MHz": 0.374, "highest_NQR_line_MHz": 0.187}, "Ag": {"Vzz_1e21_V_per_m2": 4.08, "asymmetry": 0.0}, "Nd1": {"Vzz_1e21_V_per_m2": null}, "Nd2": {"Vzz_1e21_V_per_m2": null}, "O1": {"Vzz_1e21_V_per_m2": 0.6, "asymmetry": 0.0, "isotope": "17O", "quadrupole_coupling_size_MHz": 0.371, "highest_NQR_line_MHz": 0.111}, "O2": {"Vzz_1e21_V_per_m2": 12.8, "asymmetry": 0.08, "isotope": "17O", "quadrupole_coupling_size_MHz": 7.91, "highest_NQR_line_MHz": 2.37}}}, "structure": {"cell": {"a": 5.675, "b": 12.145, "c": 5.675}, "sites": [["Li", "2a", 0, 0, 0], ["Ag", "2c", 0.5, 0, 0.5], ["Nd", "4i", 0, 0.3506, 0], ["Nd", "4j", 0, 0.1496, 0.5], ["O", "8m", 0.25, 0.25, 0.2498], ["O", "8o", 0.2511, 0, 0.2511]], "relaxed_in": "r²SCAN", "starting_structure": "a calculated one, made by putting other elements into a structure from the Materials Project or the Crystallography Open Database and relaxing it with the learned potential PET-OMat"}, "ground_state": {"method": "r²SCAN", "program": "our DFT code", "energy_above_hull_meV_per_atom": 0, "magnetic_order_without_4f_moments": "none"}, "notes_on_the_results": {"notes": ["In 10²¹ V/m², Vzz comes out as +2.68 (asymmetry 0.22) at Nd1 and +2.81 (asymmetry 0.21) at Nd2. That isn't given as a value, since the 4f electrons are frozen as a round shell, which leaves out their own gradient."]}, "run_times": {"this_property": ["Our DFT code, r²SCAN single point with electric field gradients (14 atoms, 200 k-points): 7 s on 4 vCPUs (AMD EPYC)."]}}